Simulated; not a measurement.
{"formula": "YAuGa", "space_group": "P6_3/mmc", "property": "orbital make-up of the electronic states", "method": {"name": "r²SCAN, with Löwdin's projections of the states", "program": "our DFT code", "known_error": "In our tests on 61 crystals, our DFT code and VASP agreed within 0.05 eV on a centre and 1 point on a share nine times in ten, but another choice of orbitals often changes a share by 10 to 60% of itself, and typically moves a centre by 0.1 eV, or by 0.3 for an early metal's d and 0.7 for a metal's p."}, "notes": ["Our DFT code projects the states on free atoms' orbitals, made orthogonal by Löwdin's method, and our own script averages over energy, so counts and shares are approximate.", "A shell's centre is the mean energy of the middle 80% of its filled states, over all its element's atoms, and its marks are the means around their 10% and 90% points. Its count includes its share of the bonds, so a formally empty shell has one too.", "Energies are from the Fermi level, and states are counted down to −12 eV, or −17 for Y 4d, Ga 4s and Ga 4p. A shell may have gaps between its marks, so its centre is a mean and needn't be a level. Weight in a distant band can pull a mark far out, and the centre too.", "Densities of states are of both spins, and are converged to about 5%, except beside narrow peaks and in dips. Those at the Fermi level are averaged over about 0.1 eV, so beside a steep edge they take in its tail.", "The rest of the states lies in shells that aren't named, such as most elements' outer s, or in no orbital, as between the atoms. Most metals' empty p shells aren't projected on, so their neighbours' counts and shares take in part of that weight.", "The d shell of Y is wide enough to take in part of the neighbours' states, so its weight in the filled states and at the Fermi level can be too high.", "These states are calculated without spin–orbit coupling, which would split Au 5d."], "caution": "The crystal's structure or ground state is in some doubt; see the notes after the results.", "structure": {"cell": {"a": 4.486, "c": 7.164}, "sites": [["Y", "2a", 0, 0, 0], ["Au", "2c", "1/3", "2/3", 0.25], ["Ga", "2d", "1/3", "2/3", 0.75]], "relaxed_in": "r²SCAN", "starting_structure": "a calculated one from the Alexandria database"}, "values": {"filled_shells": {"Y 4d": {"electrons_per_atom": 2.0, "centre_eV": -2.73, "lower_mark_eV": -6.9, "upper_mark_eV": -0.4}, "Au 5d": {"electrons_per_atom": 9.5, "centre_eV": -5.25, "lower_mark_eV": -6.1, "upper_mark_eV": -4.3}, "Ga 4s": {"electrons_per_atom": 1.3, "centre_eV": -6.77, "lower_mark_eV": -8.6, "upper_mark_eV": -2.6}, "Ga 4p": {"electrons_per_atom": 2.6, "centre_eV": -2.62, "lower_mark_eV": -6.0, "upper_mark_eV": -0.5}}, "states_at_the_fermi_level_per_eV_per_atom": 0.4, "mean_states_per_eV_per_atom_in_ranges_from_the_fermi_level": {"−1.5 to 0 eV": 0.52, "−0.3 to 0 eV": 0.42, "0 to 0.3 eV": 0.42, "0 to 1.5 eV": 0.49}, "shares_at_the_fermi_level_percent": {"Y 4d": 48, "Ga 4p": 34, "Au 5d": 8, "Ga 4s": 1, "the rest": 9}, "states_at_the_fermi_level_per_eV_per_atom_of_its_element": {"Y 4d": 0.58, "Au 5d": 0.096, "Ga 4s": 0.01, "Ga 4p": 0.42}}, "ground_state": {"method": "r²SCAN", "program": "our DFT code", "energy_above_hull_meV_per_atom": 36, "magnetic_order": "none"}, "notes_on_the_results": {"notes": ["Within 1.5 eV of the Fermi level the density of states, per eV and atom and averaged over about 0.1 eV, is highest (0.66) at the lower end of that range. Within 1.5 eV of the Fermi level it is lowest (0.39) at +1.45 eV.", "The remaining notes are on the crystal's structure and ground state.", "The crystal lies 36 meV per atom above another structure of this formula, one built by analogy with a form of CeAgGa, in space group Imm2."]}, "run_times": {"this_property": ["Our DFT code, r²SCAN single point with density of states (6 atoms, 405 k-points, 2,601-point k-mesh for the density of states): 20 s on 4 vCPUs (AMD EPYC)."]}}